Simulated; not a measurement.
{"formula": "LaYMg", "space_group": "I4mm", "property": "a calculation that gave no result", "of": {"calculation": "magnetocrystalline anisotropy", "settings": {"functional": "r2SCAN", "self-consistent": false}}, "method": {"name": "magnetocrystalline anisotropy, for the crystal as relaxed in r²SCAN", "program": "dft"}, "notes": ["The remaining notes are on the crystal's structure and ground state.", "r²SCAN can give a metal moments that are too large, or that the real one lacks, and can choose the wrong order."], "caution": "The crystal's structure or ground state is in some doubt; see the notes after the results.", "structure": {"cell": {"a": 3.79, "c": 13.312}, "sites": [["La", "2a", 0, 0, 0], ["Y", "2a", 0, 0, 0.3125], ["Mg", "2a", 0, 0, 0.667]], "relaxed_in": "r²SCAN", "starting_structure": "a calculated one from the Alexandria database"}, "ground_state": {"method": "r²SCAN", "program": "dft", "energy_above_hull_meV_per_atom": 29, "magnetic_order": "ferromagnetic", "kind_of_order_is_decided_in_this_method": false}, "notes_on_the_results": {"notes": ["The anisotropy is not settled, since the spins' response to spin–orbit coupling could not be solved.", "The remaining notes are on the crystal's structure and ground state.", "The magnetic order is undecided, since the lowest states are too close to rank with confidence."]}, "run_times": {"this_calculation": ["r²SCAN single point with force-theorem magnetic anisotropy, stopped by an error (3 atoms, 512 k-points, spin-polarised): 12 s on 16 vCPUs (AMD EPYC)."]}}